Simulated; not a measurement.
{"series": "Ions by the loss of Cp from ScCp2X, in the gas", "what_changes": "the ligand X", "about": "These values are gathered from the members' own records, and the series may have further members that aren't given here. A pair of members is compared in the methods that have both. The methods disagree on it if two put it in opposite orders, each by more than any stated margin, and it's otherwise too close to tell if one is within that margin. Signs are counted likewise. A percentage is null where the mean size is within the margin. Agreement between methods doesn't show that they're right.", "quantities": [{"quantity": "the threshold at 0 K of dissociative attachment, with the electron on what is lost, in eV", "methods_and_checks": ["A threshold is the least energy that an electron has to bring for the parts at rest, with no barrier or resonance calculated, and a negative one means that the step gives out energy. Single points in PySCF, in a triple-zeta basis with diffuse functions (quadruple zeta for CCSD(T)), on ωB97X-D3(BJ) structures, with a shared spin–orbit shift and, unless the value is vertical, zero-point energy. A member may never have been made. Each ion has the lowest form that any start reached. Other isomers weren't searched for, and may lie lower. Thresholds of attachment aren't checked against measurements."], "members": [{"member": "e⁻ + ScCp3 → ScCp2 + Cp⁻ (X = Cp)", "ωB97M-V": 1.21, "PBE0-D3(BJ)": 1.17, "r²SCAN-D4": 1.24, "B2GP-PLYP-D3(BJ)": 1.45}, {"member": "e⁻ + ScCp2H → ScCpH + Cp⁻ (X = H)", "ωB97M-V": 2.57, "PBE0-D3(BJ)": 2.61, "r²SCAN-D4": 2.69, "B2GP-PLYP-D3(BJ)": 2.85}, {"member": "e⁻ + ScCp2(SiH3) → ScCp(SiH3) + Cp⁻ (X = SiH3, silyl)", "ωB97M-V": 2.6, "PBE0-D3(BJ)": 2.64, "r²SCAN-D4": 2.72, "B2GP-PLYP-D3(BJ)": 2.89}, {"member": "e⁻ + ScCp2Br → ScCpBr + Cp⁻ (X = Br)", "ωB97M-V": 2.3, "PBE0-D3(BJ)": 2.34, "r²SCAN-D4": 2.4, "B2GP-PLYP-D3(BJ)": 2.6}, {"member": "e⁻ + ScCp2(SH) → ScCp(SH) + Cp⁻ (X = SH, sulfanyl)", "ωB97M-V": 2.53, "PBE0-D3(BJ)": 2.54, "r²SCAN-D4": 2.56, "B2GP-PLYP-D3(BJ)": 2.82}], "agreement": {"margin": 0.05, "all methods": {"on_each_member's_sign": {"agree": 5, "disagree": 0}, "on_each_pair's_order": {"agree": 8, "disagree": 0, "too_close_to_tell": 2}}, "PBE0-D3(BJ) against ωB97M-V": {"on_each_member's_sign": {"agree": 5, "disagree": 0}, "on_each_pair's_order": {"agree": 8, "disagree": 0, "too_close_to_tell": 2}, "mean_difference": 0.018, "mean_absolute_difference_as_percent_of_the_mean_size": 1.5, "mean_absolute_difference_in_changes_between_members_as_percent_of_their_mean_size": 6.2}, "r²SCAN-D4 against ωB97M-V": {"on_each_member's_sign": {"agree": 5, "disagree": 0}, "on_each_pair's_order": {"agree": 8, "disagree": 0, "too_close_to_tell": 2}, "mean_difference": 0.08, "mean_absolute_difference_as_percent_of_the_mean_size": 3.6, "mean_absolute_difference_in_changes_between_members_as_percent_of_their_mean_size": 8.9}, "B2GP-PLYP-D3(BJ) against ωB97M-V": {"on_each_member's_sign": {"agree": 5, "disagree": 0}, "on_each_pair's_order": {"agree": 8, "disagree": 0, "too_close_to_tell": 2}, "mean_difference": 0.28, "mean_absolute_difference_as_percent_of_the_mean_size": 12.5, "mean_absolute_difference_in_changes_between_members_as_percent_of_their_mean_size": 4.3}}}, {"quantity": "the threshold at 0 K of dissociative ionisation, in eV", "methods_and_checks": ["A threshold is the least energy that an electron has to bring for the parts at rest, with no barrier or resonance calculated, and a negative one means that the step gives out energy. Single points in PySCF, in a triple-zeta basis with diffuse functions (quadruple zeta for CCSD(T)), on ωB97X-D3(BJ) structures, with a shared spin–orbit shift and, unless the value is vertical, zero-point energy. A member may never have been made. Each ion has the lowest form that any start reached. Other isomers weren't searched for, and may lie lower. The check that follows covers only the members that are marked as within it. On 16 measured thresholds of dissociative ionisation (of halomethanes, three hydrides and three carbonyls), ωB97M-V is off by a mean of 0.25 eV (2.1%), which passes the limit of 3% that was set beforehand, as do its trends."], "members": [{"member": "e⁻ + ScCp3 → ScCp2⁺ + Cp + 2 e⁻ (X = Cp)", "ωB97M-V": 8.18, "PBE0-D3(BJ)": 8.07, "r²SCAN-D4": 8.11, "B2GP-PLYP-D3(BJ)": 8.33}, {"member": "e⁻ + ScCp2H → ScCpH⁺ + Cp + 2 e⁻ (X = H)", "ωB97M-V": 10.26, "PBE0-D3(BJ)": 10.18, "r²SCAN-D4": 10.14, "B2GP-PLYP-D3(BJ)": 10.49}, {"member": "e⁻ + ScCp2(SiH3) → ScCp(SiH3)⁺ + Cp + 2 e⁻ (X = SiH3, silyl)", "ωB97M-V": 10.48, "PBE0-D3(BJ)": 10.38, "r²SCAN-D4": 10.32, "B2GP-PLYP-D3(BJ)": 10.69}, {"member": "e⁻ + ScCp2Br → ScCpBr⁺ + Cp + 2 e⁻ (X = Br)", "ωB97M-V": 10.24, "PBE0-D3(BJ)": 10.14, "r²SCAN-D4": 10.08, "B2GP-PLYP-D3(BJ)": 10.4}, {"member": "e⁻ + ScCp2(SH) → ScCp(SH)⁺ + Cp + 2 e⁻ (X = SH, sulfanyl)", "ωB97M-V": 10.28, "PBE0-D3(BJ)": 10.17, "r²SCAN-D4": 10.11, "B2GP-PLYP-D3(BJ)": 10.47}], "agreement": {"margin": 0.05, "all methods": {"on_each_member's_sign": {"agree": 5, "disagree": 0}, "on_each_pair's_order": {"agree": 7, "disagree": 0, "too_close_to_tell": 3}}, "PBE0-D3(BJ) against ωB97M-V": {"on_each_member's_sign": {"agree": 5, "disagree": 0}, "on_each_pair's_order": {"agree": 7, "disagree": 0, "too_close_to_tell": 3}, "mean_difference": -0.1, "mean_absolute_difference_as_percent_of_the_mean_size": 1.0, "mean_absolute_difference_in_changes_between_members_as_percent_of_their_mean_size": 1.5}, "r²SCAN-D4 against ωB97M-V": {"on_each_member's_sign": {"agree": 5, "disagree": 0}, "on_each_pair's_order": {"agree": 7, "disagree": 0, "too_close_to_tell": 3}, "mean_difference": -0.136, "mean_absolute_difference_as_percent_of_the_mean_size": 1.4, "mean_absolute_difference_in_changes_between_members_as_percent_of_their_mean_size": 5.2}, "B2GP-PLYP-D3(BJ) against ωB97M-V": {"on_each_member's_sign": {"agree": 5, "disagree": 0}, "on_each_pair's_order": {"agree": 7, "disagree": 0, "too_close_to_tell": 3}, "mean_difference": 0.188, "mean_absolute_difference_as_percent_of_the_mean_size": 1.9, "mean_absolute_difference_in_changes_between_members_as_percent_of_their_mean_size": 4.5}}}, {"quantity": "the threshold at 0 K of dissociative attachment, with the electron on what remains, in eV", "methods_and_checks": ["A threshold is the least energy that an electron has to bring for the parts at rest, with no barrier or resonance calculated, and a negative one means that the step gives out energy. Single points in PySCF, in a triple-zeta basis with diffuse functions (quadruple zeta for CCSD(T)), on ωB97X-D3(BJ) structures, with a shared spin–orbit shift and, unless the value is vertical, zero-point energy. A member may never have been made. Each ion has the lowest form that any start reached. Other isomers weren't searched for, and may lie lower. Thresholds of attachment aren't checked against measurements."], "members": [{"member": "e⁻ + ScCp3 → ScCp2⁻ + Cp (X = Cp)", "note": "The singlet of ScCp2⁻ lies too close to its triplet to be sure of its spin.", "ωB97M-V": 3.14, "PBE0-D3(BJ)": 2.82, "r²SCAN-D4": 2.71, "B2GP-PLYP-D3(BJ)": 3.35}, {"member": "e⁻ + ScCp2H → ScCpH⁻ + Cp (X = H)", "note": "The triplet of ScCpH⁻ lies too close to its singlet to be sure of its spin. In ωB97M-V, ScCpH⁻ is a mixture of spins (⟨S²⟩ is 0.63, against 0.00 for a pure singlet), and no energy is corrected for that.", "ωB97M-V": 4.11, "PBE0-D3(BJ)": 3.92, "r²SCAN-D4": 3.82, "B2GP-PLYP-D3(BJ)": 4.33}, {"member": "e⁻ + ScCp2(SiH3) → ScCp(SiH3)⁻ + Cp (X = SiH3, silyl)", "note": "The methods disagree on the spin of ScCp(SiH3)⁻: the singlet is lower in B2GP-PLYP-D3(BJ), by up to 0.02 eV. The relaxed ScCp(SiH3)⁻ is taken as the triplet in every method.", "ωB97M-V": 3.82, "PBE0-D3(BJ)": 3.63, "r²SCAN-D4": 3.51, "B2GP-PLYP-D3(BJ)": 4.11}, {"member": "e⁻ + ScCp2Br → ScCpBr⁻ + Cp (X = Br)", "note": "The methods disagree on the spin of ScCpBr⁻: the singlet is lower in ωB97M-V, by up to 0.03 eV. The relaxed ScCpBr⁻ is taken as the triplet in every method.", "ωB97M-V": 3.63, "PBE0-D3(BJ)": 3.43, "r²SCAN-D4": 3.31, "B2GP-PLYP-D3(BJ)": 3.88}, {"member": "e⁻ + ScCp2(SH) → ScCp(SH)⁻ + Cp (X = SH, sulfanyl)", "note": "The methods disagree on the spin of ScCp(SH)⁻: the triplet is lower in PBE0-D3(BJ) and r²SCAN-D4, by up to 0.05 eV. The relaxed ScCp(SH)⁻ is taken as the singlet in every method.", "ωB97M-V": 3.67, "PBE0-D3(BJ)": 3.69, "r²SCAN-D4": 3.61, "B2GP-PLYP-D3(BJ)": 3.88}], "agreement": {"margin": 0.05, "all methods": {"on_each_member's_sign": {"agree": 5, "disagree": 0}, "on_each_pair's_order": {"agree": 8, "disagree": 1, "too_close_to_tell": 1}}, "PBE0-D3(BJ) against ωB97M-V": {"on_each_member's_sign": {"agree": 5, "disagree": 0}, "on_each_pair's_order": {"agree": 8, "disagree": 1, "too_close_to_tell": 1}, "mean_difference": -0.176, "mean_absolute_difference_as_percent_of_the_mean_size": 5.0, "mean_absolute_difference_in_changes_between_members_as_percent_of_their_mean_size": 32.4}, "r²SCAN-D4 against ωB97M-V": {"on_each_member's_sign": {"agree": 5, "disagree": 0}, "on_each_pair's_order": {"agree": 8, "disagree": 1, "too_close_to_tell": 1}, "mean_difference": -0.282, "mean_absolute_difference_as_percent_of_the_mean_size": 7.7, "mean_absolute_difference_in_changes_between_members_as_percent_of_their_mean_size": 36.2}, "B2GP-PLYP-D3(BJ) against ωB97M-V": {"on_each_member's_sign": {"agree": 5, "disagree": 0}, "on_each_pair's_order": {"agree": 9, "disagree": 0, "too_close_to_tell": 1}, "mean_difference": 0.236, "mean_absolute_difference_as_percent_of_the_mean_size": 6.4, "mean_absolute_difference_in_changes_between_members_as_percent_of_their_mean_size": 9.4}}}]}